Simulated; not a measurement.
{"formula": "Tl3U2NpSe6", "space_group": "C2/m", "property": "orbital make-up of the electronic states", "method": {"name": "r²SCAN+rVV10, with Löwdin's projections of the states", "program": "our DFT code", "known_error": "In our tests on 61 crystals, our DFT code and VASP agreed within 0.05 eV on a centre and 1 point on a share nine times in ten, but another choice of orbitals often changes a share by 10 to 60% of itself, and typically moves a centre by 0.1 eV, or by 0.3 for an early metal's d and 0.7 for a metal's p."}, "notes": ["Our DFT code projects the states on free atoms' orbitals, made orthogonal by Löwdin's method, and our own script averages over energy, so counts and shares are approximate.", "A shell's centre is the mean energy of the middle 80% of its filled states, over all its element's atoms, and its marks are the means around their 10% and 90% points. Its count includes its share of the bonds, so a formally empty shell has one too.", "Energies are from the valence-band top, and states are counted down to −12 eV, or −17 for Tl 6s, Tl 6p, U 6d, Np 6d and Se 4p. A shell may have gaps between its marks, so its centre is a mean and needn't be a level. Weight in a distant band can pull a mark far out, and the centre too.", "In reality the 5f states of U and Np are much changed by spin–orbit coupling and by correlation, which are left out, so their figures are only a rough guide.", "The shares of the highest filled and the lowest empty state are means over any states that are degenerate with them. Those within 0.3 eV can differ, since a flatter band nearby can outweigh that state.", "The rest of the states lies in shells that aren't named, such as most elements' outer s, or in no orbital, as between the atoms. Most metals' empty p shells aren't projected on, so their neighbours' counts and shares take in part of that weight.", "The d shells of U and Np are wide enough to take in part of the neighbours' states, so their weight in the filled states can be too high.", "These states are calculated without spin–orbit coupling, which would split Se 4p and Tl 6p, and could mix or swap the make-up of the band edges.", "The remaining notes are on the crystal's structure and ground state.", "A partly filled 5f shell has several states in r²SCAN, and a calculation can end in one that is up to 0.1 eV per atom above the lowest, with another gap and another ranking of the magnetic orders.", "The ground state's moments on uranium and neptunium are the spins alone, without the orbital moments that spin–orbit coupling brings. The real moments on uranium and neptunium, and their order, may be quite different, or they may vanish.", "r²SCAN puts the filled 5f levels of uranium and neptunium too high and the empty ones too low, so the real gap may be much wider than r²SCAN's.", "The ground state's two gaps alone don't show whether spin–orbit coupling has inverted the bands.", "With spin–orbit coupling a gap in r²SCAN+rVV10 is usually too narrow, unless the bands are inverted, so it needn't be nearer the real one than the gap without.", "r²SCAN+rVV10 can choose the wrong magnetic order, or give one to a crystal that really has none."], "caution": "The crystal's structure or ground state is in some doubt; see the notes after the results.", "values": {"filled_shells": {"Tl 6s": {"electrons_per_atom": 1.9, "centre_eV": -5.72, "lower_mark_eV": -7.1, "upper_mark_eV": -2.4}, "Tl 6p": {"electrons_per_atom": 0.9, "centre_eV": null, "lower_mark_eV": null, "upper_mark_eV": -2.6}, "U 6d": {"electrons_per_atom": 2.0, "centre_eV": null, "lower_mark_eV": null, "upper_mark_eV": -2.1}, "U 5f": {"electrons_per_atom": 3.1, "centre_eV": -0.54, "lower_mark_eV": -2.4, "upper_mark_eV": -0.2}, "Np 6d": {"electrons_per_atom": 1.9, "centre_eV": null, "lower_mark_eV": null, "upper_mark_eV": -1.8}, "Np 5f": {"electrons_per_atom": 4.2, "centre_eV": -1.14, "lower_mark_eV": -2.3, "upper_mark_eV": -0.9}, "Se 4p": {"electrons_per_atom": 4.5, "centre_eV": -3.5, "lower_mark_eV": -5.1, "upper_mark_eV": -2.5}}, "shares_within_0.3_eV_of_the_valence_band_top_percent": {"U 5f": 80, "Se 4p": 7, "Np 5f": 5, "U 6d": 3, "Np 6d": 3, "Tl 6p": 1, "the rest": 1}, "shares_within_0.3_eV_of_the_conduction_band_bottom_percent": {"U 6d": 36, "Np 5f": 21, "Np 6d": 15, "U 5f": 10, "Se 4p": 9, "Tl 6p": 2, "the rest": 6}, "shares_of_the_highest_filled_state_percent": {"U 5f": 78, "Se 4p": 14, "Np 5f": 7, "the rest": 1}, "shares_of_the_lowest_empty_state_percent": {"U 6d": 52, "Np 6d": 25, "Se 4p": 13, "the rest": 10}, "other_spins_edge_below_the_valence_band_top_eV": 1.38, "other_spins_edge_above_the_conduction_band_bottom_eV": 0.43, "top_and_bottom_have_opposite_spins": false}, "structure": {"cell": {"a": 7.342, "b": 12.738, "c": 8.088, "beta": 107.65}, "sites": [["Tl", "2a", 0, 0, 0], ["Tl", "4g", 0, 0.3337, 0], ["U", "4h", 0, 0.1667, 0.5], ["Np", "2d", 0, 0.5, 0.5], ["Se", "4i", 0.2362, 0, 0.7118], ["Se", "8j", 0.2374, 0.3331, 0.7114]], "relaxed_in": "r²SCAN+rVV10", "starting_structure": "a calculated one from the Alexandria database"}, "ground_state": {"method": "r²SCAN+rVV10", "program": "our DFT code", "energy_above_hull_meV_per_atom": 5, "magnetic_order": "ferromagnetic", "kind_of_order_is_decided_in_this_method": false}, "notes_on_the_results": {"notes": ["Part of Tl 6p lies far down, among the s bands, which pull its lower mark down to −13.5 eV, and can pull its centre too, which comes out at −5.25 eV, so neither is given as a value.", "Part of U 6d lies far down, among the s bands, which pull its lower mark down to −13.3 eV, and can pull its centre too, which comes out at −4.74 eV, so neither is given as a value.", "Part of Np 6d lies far down, among the s bands, which pull its lower mark down to −13.2 eV, and can pull its centre too, which comes out at −4.64 eV, so neither is given as a value.", "The remaining notes are on the crystal's structure and ground state.", "The magnetic order is undecided, since an order that lay near or below parallel spins in rougher runs has no final run on this structure.", "The gap depends on the magnetic order: on the k-points of the final runs in r²SCAN+rVV10, an order with opposed spins at +16.3 meV per U or Np atom has a gap about 0.4 eV wider than the given order's."]}, "run_times": {"this_property": ["Our DFT code, r²SCAN+rVV10 single point with density of states, with its SCF unconverged (24 atoms, 48 k-points, 320-point k-mesh for the density of states, spin-polarised): 8.7 min on 16 vCPUs (AMD EPYC).", "Our DFT code, r²SCAN+rVV10 single point with density of states (24 atoms, 48 k-points, 320-point k-mesh for the density of states, spin-polarised): 54 min on 32 vCPUs (Intel Xeon).", "Together these used 31 vCPU-hours."]}}